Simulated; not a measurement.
{"formula": "La2Au3Zn6", "space_group": "P-62m", "property": "Bader charges", "method": {"name": "r²SCAN, with Bader's analysis of the density", "program": "our DFT code", "known_error": "In our tests on over 100 crystals, our DFT code's and VASP's mean charges of an element differed by 0.01 e in the median, and by about 0.3 e at most, in perchlorates, where our DFT code's match a calculation with all the electrons."}, "notes": ["Sites are numbered by element in the order of the structure's list, and are given only where an element's atoms differ by 0.05 e or more.", "A Bader charge is not an oxidation state: in a salt it's usually smaller, and in an alloy it also counts how the atoms share the space.", "Our own script averages the atoms' charges, and gives any maximum of the density on a bond between two like atoms of a non-metal or metalloid to those atoms.", "Electrons between the atoms, as in an electride, count as an atom's unless the density has a maximum there.", "The values leave out spin–orbit coupling."], "values": {"mean_charges_e": {"La": 1.64, "Au": -1.22, "Zn": 0.06}, "charges_of_unlike_sites_e": {"Zn1": -0.09, "Zn2": 0.21}, "mean_basin_volumes_Å3": {"La": 22.1, "Au": 26.2, "Zn": 16.3}}, "structure": {"cell": {"a": 7.693, "c": 4.305}, "sites": [["La", "2c", "1/3", "2/3", 0], ["Au", "3g", 0.3925, 0, 0.5], ["Zn", "3f", 0.1886, 0, 0], ["Zn", "3g", 0.7365, 0, 0.5]], "relaxed_in": "r²SCAN", "starting_structure": "a calculated one from the Alexandria database"}, "ground_state": {"method": "r²SCAN", "program": "our DFT code", "energy_above_hull_meV_per_atom": 51, "magnetic_order": "none"}, "run_times": {"this_property": ["Our DFT code, r²SCAN single point with Bader charges (11 atoms, 588 k-points): 50 s on 4 vCPUs (AMD EPYC)."]}}